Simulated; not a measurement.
{"property": "capture of carriers at a defect's level", "host": "α-quartz SiO₂", "formula": "SiO2", "space_group": "P3_221", "defect": "C on a site of O next to an interstitial H", "symbol": "C_O–H_i", "level": "(0/-1)", "series": ["Capture at the levels of C_O–H_i in α-quartz SiO₂", "Capture at the (0/-1) level of C_O in α-quartz SiO₂, alone and with a neighbouring defect", "Capture at the (0/-1) level of H_i in α-quartz SiO₂, alone and with a neighbouring defect"], "method": "Every value is calculated by DFT, and not measured, in our plane-wave PAW DFT code. Each is under its method's name: the screened hybrid HSE06; DD-r²SCAN, which is r²SCAN with a share of 1/ε∞ = 0.417 of unscreened exact exchange; the middle-range hybrid HISS; or plain r²SCAN, whose gap is too narrow. The cell has 144 sites, on r²SCAN's lattice, with one mean-value k-point and smooth cutoffs centred on 510 eV (HSE06 and HISS) and 540 eV (DD-r²SCAN and r²SCAN). Each charge's start came from a search of many sites, shapes and spins in r²SCAN and HSE06, on an earlier build. HSE06 relaxed those starts. To find two states that a downhill path joins, one charge's structure is then given the other charge and relaxed. Each method relaxed both states at those spins, and followed each along the line through the minima, with closed shells kept unpolarised. Lower electronic states were searched for at both minima's structures, and not at the other points. The points take a looser SCF tolerance than the default, which moved a test's energy by under 0.2 meV. Where the carrier leaves its orbital on the defect, the difference of the two curves is extended as a straight line. Levels have Kumagai and Oba's correction (Phys. Rev. B 89, 195205), and count from that method's own band edges. The ions beyond the cell are added, as a second vibration that a point charge displaces, to the relaxation energies, Huang–Rhys factors, light, barriers and cross-sections. Cross-sections follow Alkauskas, Yan and Van de Walle (Phys. Rev. B 90, 075202), on each method's anharmonic curves. All take HSE06's electron–phonon coupling with the bands within 26 meV of the edge, uncorrected for the cell's charge, and a point charge's Sommerfeld factor at HSE06's harmonic mean mass. That analysis is by our own code. There is no spin–orbit coupling, dispersion term, vibrational entropy or narrowing of the gap by vibrations.", "lab_check": {"result": "This kind missed most of the marks that were set before it was compared with measurements. Only its levels passed. The figures are HSE06's, mostly for Si, Ge and GaN, and no gate oxide or silicon nitride was checked.", "levels": "Passed in HSE06 and DD-r²SCAN, and missed in the other two. 55 of 57 were found, and missed by 0.13 eV on average (10% of the gap), and by up to 0.67. DD-r²SCAN's missed by 0.13, HISS's by 0.18 and r²SCAN's by 0.28. Differences within a host missed by 0.14 eV, which is 90% of their mean size, though those over 0.2 eV had the right sign in 93% of pairs. The only three in oxides (Ga₂O₃ and ZnO) were all about 0.4 eV too shallow (34 to 71% of their depth). HSE06's gaps of GaN and AlN are 8% too narrow, and the other hybrids' 5 to 16% too wide. Oxides' gaps may be further off.", "relaxation_energies": "Missed. 20 were too large by 0.17 eV on average (53% of the measured mean), as an offset and not a factor, and the other hybrids' were larger still. In GaN about 0.07 eV of that comes from how the measured ones are defined. Changes within a host were good to 28%, and those over 0.1 eV had the right sign in 96% of pairs. Ten phonon energies were 37% too low, largely as they leave out the ions beyond the cell.", "light": "Missed. All 16 energies were too low, by 0.45 eV on average (17%; DD-r²SCAN's missed by 12% and HISS's by 11%) and by up to 1.3 in ZnO, though changes over 0.2 eV within a host all had the right sign. Ten widths in GaN were within 11% on average, but their order was unreliable.", "cross_sections": "Missed badly. 30 of 44 got a value. The 16 that release under three times their relaxation energy were off by a median factor of 10, and by up to 10⁵. The other 14 were off by a median factor of about 6,000, and by up to 10¹⁰ or more, nearly all too low, as were all 7 at attractive centres.", "barriers": "Missed. The cross-sections' own had a value for only 11, which missed by 0.02 eV on average, or as much as their size. Of the 16 classical barriers on the curves, 8 were under 0.1 eV, and the rest were 0.12 to 2.3 eV. So a high barrier or a small cross-section here doesn't show that the real capture is slow."}, "known_error": "A random sample, of 69 levels of 25 defects, was repeated in HSE06 in a cell about twice as large, at one k-point. In gaps over 2 eV the levels moved by 0.3% of the gap on average, the relaxation energies by 1.5% of their mean and the barriers by 5% of theirs. In narrower gaps those were 1.3%, 7% and 27%, the last mostly in a few cases. Cross-sections typically moved under twofold, but at worst by over 10⁵ (in Ge). By the later, fuller set of those repeats, about one in nine distances between the minima, and one in seven Huang–Rhys factors, moved by 10% or more. Searching 26 crossings in all coordinates changed their barriers by about 20% of their mean, and lowered 5 by over 0.1 eV. In a small cell, VASP's HSE06 repeated 172 sums of the two relaxation energies to 0.3% of their mean in the wider gaps, and to 0.5% in the narrower. In one more it ended in another electronic state, and was 55% higher. A barrier that rests on an extended curve is rough. Searching 61 defects again, with three times the random moves, found a lower state at 7 of their 183 stable charges (4%).", "definitions": "Q is the mass-weighted distance along the straight line from the higher charge's minimum (x = 0) to the lower's (x = 1). A charge's relaxation energy is its energy at the other's structure above its own minimum. Its phonon energy is from the cell's curvature along Q about that minimum, and its Huang–Rhys factor counts the phonons in its relaxation. A barrier on the curves is the least classical energy at which the two states meet, with the carrier at its band's edge. Tunnelling or a crossing off the line can make a real activation energy far lower, and a repulsive centre's field adds to it. Marcus's is (released − λ)²/4λ, for the mean relaxation energy λ, where the two are within twofold. A capture is inverted if it releases more than the final charge's relaxation energy. Light's energies are vertical ones, between the level and that band's edge. They're given where they lie in the gap and both charges keep the carrier on the defect, and don't show that it glows. A width is at half height, for a Gaussian. It takes one vibration along the line for all those in the cell, and so is narrower than they would give wherever soft and stiff ones both take part. A cross-section is for direct capture by many phonons alone, into one final structure, and is the coefficient over √(3kT/m), with the density-of-states mass. It leaves out capture through excited or hydrogen-like states, other vibrations, Auger capture and light, so a real one can be far larger. The carrier is taken to be in its band, though many oxides trap holes by themselves. A host's atom between the sites, with an empty site beside it, has sometimes just swung aside by about 1 Å, with its bonds whole. A small v is a vacancy.", "notes_with_values_in_HSE06_unless_they_name_another_method": ["Some of these results are doubtful; see the notes after them."], "band_gap_eV": {"HSE06": 7.82, "DD-r²SCAN": 10.58, "HISS": 8.97, "r²SCAN": 6.61}, "level_above_valence_band_eV": {"HSE06": 5.16, "DD-r²SCAN": 7.07, "HISS": 5.99, "r²SCAN": 4.32}, "distance_between_the_minima_u½Å": {"HSE06": 1.67, "DD-r²SCAN": 1.65, "HISS": 1.65, "r²SCAN": 1.66}, "longest_move_of_an_atom_Å": {"HSE06": 0.14, "DD-r²SCAN": 0.14, "HISS": 0.14, "r²SCAN": 0.14}, "part_of_each_relaxation_energy_from_ions_beyond_the_cell_eV": 0.33, "states": [{"charge": 0, "net_spin_μB": 1, "structure_in_HSE06": "One C lies on a 2-fold site of O, with 1 H at 1.08 Å and 2 Si at 1.80 Å. One H lies between the sites, with 1 C at 1.08 Å, 4 O at 2.39 to 2.79 Å and 3 Si at 2.44 to 2.81 Å. Those two atoms are 1.08 Å apart.", "relaxation_energy_eV": {"HSE06": 1.18, "DD-r²SCAN": 1.21, "HISS": 1.21, "r²SCAN": 1.16}, "phonon_energy_meV": {"HSE06": 50, "DD-r²SCAN": 51, "HISS": 51, "r²SCAN": 49}, "Huang_Rhys_factor": {"HSE06": 20.0, "DD-r²SCAN": 20.0, "HISS": 20.0, "r²SCAN": 19.0}}, {"charge": -1, "net_spin_μB": 0, "structure_in_HSE06": "One C lies on a 2-fold site of O, with 1 H at 1.08 Å and 2 Si at 1.73 Å. One H lies between the sites, with 1 C at 1.08 Å, 2 Si at 2.34 to 2.36 Å and 3 O at 2.43 to 2.71 Å. Those two atoms are 1.08 Å apart.", "relaxation_energy_eV": {"HSE06": 1.17, "DD-r²SCAN": 1.2, "HISS": 1.2, "r²SCAN": 1.14}, "phonon_energy_meV": {"HSE06": 52, "DD-r²SCAN": 53, "HISS": 53, "r²SCAN": 51}, "Huang_Rhys_factor": {"HSE06": 19.0, "DD-r²SCAN": 19.0, "HISS": 19.0, "r²SCAN": 19.0}}], "electron_capture": {"reaction": "C_O–H_i(0) + e⁻ → C_O–H_i(-1)", "centre": "neutral", "energy_released_eV": {"HSE06": 2.67, "DD-r²SCAN": 3.51, "HISS": 2.98, "r²SCAN": 2.29}, "Marcus's_barrier_eV": {"HSE06": 0.47, "DD-r²SCAN": 1.1, "HISS": 0.65, "r²SCAN": 0.28}, "emitted_light_eV": {"HSE06": 1.5, "DD-r²SCAN": 2.31, "HISS": 1.78, "r²SCAN": 1.14}, "its_width_at_0_K_eV": {"HSE06": 0.67, "DD-r²SCAN": 0.68, "HISS": 0.68, "r²SCAN": 0.66}, "absorbed_light_that_frees_the_carrier_eV": {"HSE06": 3.85, "DD-r²SCAN": 4.73, "HISS": 4.19, "r²SCAN": 3.44}, "doubts_on_the_cross_section": "With the coupling at C_O–H_i(0) instead, HSE06 gives 8.3e-21 cm².", "direct_multiphonon_cross_section_at_300_K_cm²": {"HSE06": 1.5e-19, "DD-r²SCAN": 1.6e-23, "HISS": 1e-20, "r²SCAN": 4.1e-18}, "its_range_among_the_hybrids_in_decades": 4.0, "in_HSE06": {"coupling_eV_per_u½Å": 0.015, "coupling_taken_at": "C_O–H_i(-1)", "Sommerfeld_factor_at_300_K": 1.0, "coefficient_at_300_K_cm³_per_s": 2.5e-12, "cross_section_cm²": {"150 K": 1e-19, "450 K": 3.2e-19}, "its_activation_energy_near_300_K_eV": 0.04}}, "hole_capture": {"reaction": "C_O–H_i(-1) + h⁺ → C_O–H_i(0)", "centre": "attractive", "energy_released_eV": {"HSE06": 5.16, "DD-r²SCAN": 7.07, "HISS": 5.99, "r²SCAN": 4.32}, "barrier_rests_on_an_extended_curve_in": "r²SCAN", "barrier_on_the_curves_eV": {"HSE06": "over 2.5", "DD-r²SCAN": "over 2.5", "HISS": "over 2.5"}, "Marcus's_barrier_eV": {"HSE06": "over 2.5", "DD-r²SCAN": "over 2.5", "HISS": "over 2.5", "r²SCAN": 2.19}, "emitted_light_eV": {"HSE06": 3.97, "DD-r²SCAN": 5.85, "HISS": 4.78, "r²SCAN": 3.16}, "its_width_at_0_K_eV": {"HSE06": 0.69, "DD-r²SCAN": 0.7, "HISS": 0.7, "r²SCAN": 0.68}, "absorbed_light_that_frees_the_carrier_eV": {"HSE06": 6.32, "DD-r²SCAN": 8.27, "HISS": 7.19, "r²SCAN": 5.47}, "doubts_on_the_cross_section": "In HSE06 the capture releases over three times its relaxation energy, where one vibration gives far too little, and other routes usually take over. An attractive centre often captures much faster through its hydrogen-like states.", "direct_multiphonon_cross_section_at_300_K_cm²": {"HSE06": "under 1e-24", "DD-r²SCAN": "under 1e-24", "HISS": "under 1e-24", "r²SCAN": "under 1e-24"}, "in_HSE06": {"coupling_eV_per_u½Å": 0.058, "coupling_taken_at": "C_O–H_i(0)", "Sommerfeld_factor_at_300_K": 63.0}}, "agreement_between_methods": {"the_level_lies": {"in the gap's upper half": "HSE06, DD-r²SCAN, HISS and r²SCAN"}, "the_lower_barrier_on_the_curves_is": {"the electron's": "HSE06, DD-r²SCAN, HISS and r²SCAN"}, "the_electron's_capture_is": {"inverted": "HSE06, DD-r²SCAN, HISS and r²SCAN"}, "the_hole's_capture_is": {"inverted": "HSE06, DD-r²SCAN, HISS and r²SCAN"}, "range_of_λ_among_the_hybrids_as_percent_of_its_mean": 3}, "atoms_in_HSE06": {"orbital_that_takes_the_carrier": "By Löwdin's projections at x = 0.5 and one k-point, which can make like atoms differ, it has 77% on C1 (mostly p) and 5% on Si1 (mostly p), and 0% on the half of the atoms that is furthest from the defect.", "bonds_and_near_distances_that_change_most_Å_from_0_to_-1": ["Si2–C1 1.805 → 1.727", "Si1–C1 1.803 → 1.726", "Si2–O2 1.620 → 1.661", "O4–Si1 1.619 → 1.659", "Si2–O1 1.619 → 1.655", "Si1–O3 1.618 → 1.653"], "columns": "atom | place at x = 0, in Å from the defect's middle | move to x = 1, in Å | moments at x = 0 and 1, in μB | Bader charges likewise", "nearest_atoms": ["C1 | -0.15 -0.50 0.14 | 0.07 -0.04 -0.10 | 0.67 0.00 | -1.55 -2.17", "H1 | 0.15 0.50 -0.14 | -0.07 0.03 0.08 | 0.04 0.00 | 0.08 0.01", "Si1 | -1.75 -0.97 -0.55 | 0.10 0.00 0.04 | 0.08 0.00 | 3.26 3.22", "Si2 | 0.92 -1.27 1.37 | -0.04 0.04 -0.07 | 0.08 0.00 | 3.26 3.22", "O1 | 1.04 -0.25 2.61 | 0.01 -0.03 0.02 | 0.02 0.00 | -1.68 -1.69", "O2 | 2.38 -1.53 0.71 | 0.07 0.03 0.12 | 0.02 0.00 | -1.67 -1.68", "O3 | -2.70 -1.54 0.63 | 0.00 -0.04 -0.03 | 0.01 0.00 | -1.67 -1.68", "O4 | -1.63 -2.11 -1.70 | -0.10 -0.02 0.00 | 0.02 0.00 | -1.67 -1.68"]}, "curves_in_HSE06": {"columns": "x | Q in u½Å | the cell's energy in eV above its own minimum, of C_O–H_i(0) | of C_O–H_i(-1). Brackets mark a point that the curve leaves out, as one charge's electrons are changing their state there or before it, and a dash one that wasn't obtained.", "points": ["-1.78 | -2.96 | 2.598 | 5.862", "-1.30 | -2.17 | 1.399 | 4.126", "-0.85 | -1.42 | 0.599 | 2.725", "-0.41 | -0.68 | 0.139 | 1.615", "0.00 | 0.00 | 0.000 | 0.833", "0.25 | 0.42 | 0.052 | 0.476", "0.50 | 0.83 | 0.210 | 0.215", "0.75 | 1.25 | 0.476 | 0.055", "1.00 | 1.67 | 0.852 | 0.000", "1.40 | 2.34 | 1.697 | 0.147", "1.81 | 3.01 | 2.857 | 0.608", "2.22 | 3.70 | 4.339 | 1.406", "2.64 | 4.40 | 6.211 | 2.602"]}, "host_crystal": {"primitive_cell_Å": ["4.9192 0.0000 0.0000", "-2.4596 4.2602 0.0000", "0.0000 0.0000 5.4160"], "supercell_matrix": [[-2, 1, 0], [-2, -3, 0], [2, 1, 2]], "nearest_image_Å": 13, "means_over_directions_in_r²SCAN": {"optical_permittivity": 2.4, "static_permittivity": 4.5, "mean_longitudinal_optical_phonon_meV": 124}, "masses_of_one_band_and_valley_in_HSE06": {"electron": {"density_of_states": 0.49, "harmonic_mean": 0.49}, "hole": {"density_of_states": 4.2, "harmonic_mean": 3.0}}}, "notes_on_the_results": {"notes_with_values_in_HSE06_unless_they_name_another_method": ["A level that involves a strongly relaxed state can depend on the cell. "]}, "run_times": ["HSE06 relaxation and search for lower electronic states in our DFT code, 3 runs (145 atoms): 20 to 27 s each on one H100.", "HSE06 in our DFT code: both charges' relaxations, the points of both curves, and the searches for lower electronic states (145 atoms): 115 s on one H100.", "HSE06 relaxation of the perfect supercell, and band edges in the primitive cell, in our DFT code (144 atoms): 15 s on one H200.", "HSE06 electron–phonon couplings with the band edges in our DFT code (145 atoms): 110 s on one H100.", "DD-r²SCAN in our DFT code: both charges' relaxations, the points of both curves, and the searches for lower electronic states (145 atoms): 176 s on one H100.", "DD-r²SCAN relaxation of the perfect supercell, and band edges in the primitive cell, in our DFT code (144 atoms): 14 s on one H200.", "HISS in our DFT code: both charges' relaxations, the points of both curves, and the searches for lower electronic states (145 atoms): 177 s on one H100.", "HISS relaxation of the perfect supercell, and band edges in the primitive cell, in our DFT code (144 atoms): 24 s on one H200.", "r²SCAN in our DFT code: both charges' relaxations, the points of both curves, and the searches for lower electronic states (145 atoms): 652 s on 32 vCPUs (AMD EPYC 9755).", "r²SCAN relaxation of the perfect supercell, and band edges in the primitive cell, in our DFT code (144 atoms): 10 s on 32 vCPUs (AMD EPYC)."]}